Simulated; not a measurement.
{"formula": "RbCuZrSe3", "space_group": "Cmcm", "property": "relaxed structure and ground state", "method": {"name": "vdW-DF3-opt2", "program": "VASP 6.6.1", "in_general": "The crystal is relaxed with density functional theory in VASP, a plane-wave PAW code, using vdW-DF3-opt2, a nonlocal van der Waals functional, with spin. DFT starts from a learned potential's guess (PET-MAD or PET-OMat) where that lies near the starting structure, and from the starting structure too where the guess goes far. A few collinear magnetic orders are tried wherever a moment survives, and the relaxation keeps the starting symmetry unless such an order lowers it. All this is at 0 K, for perfectly ordered crystals, without zero-point energy, spin–orbit coupling or a Hubbard U. VASP gives the energies, forces and stresses, and our own optimiser moves the atoms and the cell, with the stress corrected for the finite cutoff."}, "structure": {"cell": {"a": 3.887, "b": 15.009, "c": 10.164}, "sites": [["Rb", "4c", 0, 0.2531, 0.25], ["Cu", "4c", 0, 0.5345, 0.25], ["Zr", "4a", 0, 0, 0], ["Se", "4c", 0, 0.9354, 0.25], ["Se", "8f", 0, 0.3778, 0.5504]], "relaxed_in": "vdW-DF3-opt2", "starting_structure": "a calculated one from the Alexandria database", "before_relaxation": {"space_group": "Cmcm", "cell": {"a": 3.933, "b": 15.591, "c": 10.269}, "sites": [["Rb", "4c", 0, 0.2526, 0.25], ["Cu", "4c", 0, 0.5312, 0.25], ["Zr", "4a", 0, 0, 0], ["Se", "4c", 0, 0.9361, 0.25], ["Se", "8f", 0, 0.3829, 0.5531]]}}, "values": {"volume_Å3_per_atom": 24.71, "density_g_per_cm3": 5.34, "formation_energy_eV_per_atom": -1.159, "band_gap_eV": 0.24, "least_direct_gap_eV": 0.24, "magnetic_order": "none"}, "notes_on_the_results": {"notes": ["Relaxed RbCuZrSe₃: space group Cmcm, 12 atoms in the primitive cell, 24.71 Å³ per atom, 5.34 g/cm³", "Neighbours: Rb has 8 Se (2 at 3.36, 4 at 3.43 and 2 at 3.58 Å). Cu has 4 Se (2 at 2.42 and 2 at 2.45 Å) and 4 Zr at 3.24 Å [CuSe₄ tetrahedron, angles 105 to 114°]. Zr has 6 Se at 2.72 Å and 4 Cu at 3.24 Å [ZrSe₆ octahedron, angles 86 to 94°]. Se1 has 2 Cu at 2.45 Å (105° apart), 2 Zr at 2.72 Å and 2 Rb at 3.36 Å. Se2 has 1 Cu at 2.42 Å, 2 Zr at 2.72 Å and 3 Rb (2 at 3.43 and 1 at 3.58 Å). The shortest Rb–Cu distance is 3.81 Å, Rb–Rb 3.89 Å, Cu–Cu 3.89 Å and Zr–Zr 3.89 Å.", "Formation energy: −1.159 eV per atom, from bcc Rb (space group Im-3m), fcc Cu (space group Fm-3m), hcp Zr (space group P6_3/mmc) and trigonal Se (space group P3_121).", "Magnetism: no moments survive from a start with parallel spins.", "Band gap (vdW-DF3-opt2): 0.24 eV, direct, at Γ."]}, "run_times": {"this_calculation": ["The learned potential PET-MAD, first guess at the structure, which DFT may not use (12 atoms): 10 s on 4 vCPUs (Intel Xeon).", "VASP, vdW-DF3-opt2 single point, 2 runs (12 atoms): 1.8 min (20 k-points, spin-polarised, light settings) and 2.0 min (80 k-points) on 16 vCPUs (AMD EPYC).", "The learned potential PET-OMat, finite-difference Hessian to precondition DFT's relaxation (12 atoms): 7 s on 4 vCPUs (Intel Xeon).", "VASP, vdW-DF3-opt2 relaxation (12 atoms, 48 k-points, 3 steps): 3.3 min on 16 vCPUs (AMD EPYC).", "VASP, vdW-DF3-opt2 single point with band energies (12 atoms, 80 k-points, bands at 107 k-points): 3.5 min on 16 vCPUs (AMD EPYC).", "Together these used 2.8 vCPU-hours."]}}